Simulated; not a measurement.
{"formula": "Y2CuAuO4", "space_group": "P-6m2", "property": "electric field gradients and quadrupole couplings", "method": {"name": "r²SCAN", "program": "dft", "known_error": "These runs use's own PAW data, which differ from the ground state's."}, "notes": ["The gradients are for atoms at rest. Vzz is the tensor's principal value of largest size. A coupling is the size of eQVzz/h, for the isotope's tabulated quadrupole moment Q (Stone, IAEA, INDC(NDS)-0833, 2021). A site's number counts its element's sites in the structure's order.", "Spin–orbit coupling is left out, which can move the gradients at and beside Au. In our tests it moved some heavy elements' by next to nothing, and Bi's in Bi₂Se₃ by over half.", "The remaining notes are on the crystal's structure and ground state.", "r²SCAN binds monovalent Cu in oxides too weakly against divalent Cu and the metal, by about 0.1 eV for each Cu atom in our test against measurement. So it makes Cu₂O unstable against CuO and Cu, though the real one is stable.", "r²SCAN puts Cu's and Ag's filled d levels too high, so such a compound's gap is typically 0.8 to 1.5 eV too narrow, and can close."], "structure": {"cell": {"a": 3.545, "c": 11.691}, "sites": [["Y", "2g", 0, 0, 0.2421], ["Cu", "1c", "1/3", "2/3", 0], ["Au", "1f", "2/3", "1/3", 0.5], ["O", "2h", "1/3", "2/3", 0.1546], ["O", "2i", "2/3", "1/3", 0.3272]], "relaxed_in": "r²SCAN", "starting_structure": "a calculated one from the Open Quantum Materials Database"}, "values": {"sites": {"Y": {"Vzz_1e21_V_per_m2": 12.4, "asymmetry": 0.0}, "Cu": {"Vzz_1e21_V_per_m2": -8.98, "asymmetry": 0.0, "isotope": "63Cu", "quadrupole_coupling_size_MHz": 47.8, "highest_NQR_line_MHz": 23.9}, "Au": {"Vzz_1e21_V_per_m2": -36.7, "asymmetry": 0.0, "Vzz_axis": "along c (towards a neighbouring O)", "isotope": "197Au", "quadrupole_coupling_size_MHz": 485, "highest_NQR_line_MHz": 243}, "O1": {"Vzz_1e21_V_per_m2": 4.5, "asymmetry": 0.0, "isotope": "17O", "quadrupole_coupling_size_MHz": 2.78, "highest_NQR_line_MHz": 0.835}, "O2": {"Vzz_1e21_V_per_m2": 8.58, "asymmetry": 0.0, "isotope": "17O", "quadrupole_coupling_size_MHz": 5.31, "highest_NQR_line_MHz": 1.59}}}, "ground_state": {"method": "r²SCAN", "program": "dft", "energy_above_hull_meV_per_atom": 95, "magnetic_order": "none"}, "notes_on_the_results": {"notes": ["By Löwdin's projections in the DFT code, Au's d orbitals hold 9.54 electrons, and dxy + dx²−y² − (dxz + dyz)/2 − dz² is +0.40, with z along the axis of Vzz. These counts move charge from anions to cations, so they compare only between sites with like neighbours, and to about 0.03 electron. A positive imbalance makes Vzz more positive, but uneven p orbitals, which aren't counted, often outweigh it.", "The gradient at Au is less sure than the known error says. Those of linear gold(I) were 11 to 38% too small, and those of square-planar gold(III) up to 1.9 mm/s off, most of all where the measured one is near zero."]}, "run_times": {"this_property": ["r²SCAN single point with electric field gradients (8 atoms, 484 k-points): 13 s on 4 vCPUs (Intel Xeon).", "r²SCAN single point (8 atoms, 484 k-points): 16 s on 4 vCPUs (AMD EPYC).", "Together these used 1.9 vCPU-minutes."]}}